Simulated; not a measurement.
{"formula": "NaCdAlF6", "space_group": "Pnma", "property": "effective masses", "method": {"name": "r²SCAN without spin–orbit coupling or phonons, as the bare bands' conductivity masses, averaged over each edge's carriers at 300 K", "program": "The DFT code and BoltzTraP2 26.3.1", "known_error": "We have no test on bands as narrow as its holes', whose masses depend strongly on the functional, and whose real carriers often hop as small polarons, while in our tests the electrons' masses of 12 semiconductors were 8% off HSE06's."}, "notes": ["A carrier's mass is the harmonic mean over directions.", "The distance to the next band is the least at one k-point, among the states within 0.1 eV of the edge.", "Coordinates of k are in the reciprocal axes of the conventional cell.", "The remaining notes are on the crystal's structure and ground state.", "The gap of a halide in r²SCAN is typically 25 to 35% too narrow, by our tests."], "values": {"electron_mass_mₑ": 0.7, "electron_masses_by_direction_mₑ": {"along b": 0.57, "along a": 0.73, "along c": 0.85}, "electron_density_of_states_mass_mₑ": 0.69, "effective_density_of_conduction_states_at_300_K_per_cm3": 1.5e+19, "conduction_bottom_at": "Γ", "distance_to_the_next_conduction_band_eV": 0.47, "hole_mass_mₑ": 23, "hole_masses_by_direction_mₑ": {"along a": 16, "along b": 21, "along c": 49}, "hole_density_of_states_mass_mₑ": 22, "effective_density_of_valence_states_at_300_K_per_cm3": 2.5e+21, "valence_top_at": "near k = (0.06, 0.44, 0.17)", "distance_to_the_next_valence_band_eV": 0.0}, "structure": {"cell": {"a": 12.444, "b": 3.643, "c": 9.906}, "sites": [["Na", "4c", 0.086, 0.25, 0.175], ["Cd", "4c", 0.3799, 0.25, -0.0019], ["Al", "4c", 0.1638, 0.25, 0.8182], ["F", "4c", 0.0252, 0.25, 0.8529], ["F", "4c", 0.0415, 0.25, 0.4003], ["F", "4c", 0.1436, 0.25, 0.6366], ["F", "4c", 0.1988, 0.25, 0.9949], ["F", "4c", 0.3081, 0.25, 0.7847], ["F", "4c", 0.334, 0.25, 0.3114]], "relaxed_in": "r²SCAN", "starting_structure": "a measured one from the Crystallography Open Database"}, "ground_state": {"method": "r²SCAN", "program": "dft", "energy_above_hull_meV_per_atom": 0, "magnetic_order": "none"}, "run_times": {"this_property": ["r²SCAN single point with band energies, 6 runs (36 atoms, 20 k-points): from 12 s (bands at 38 k-points) to 69 s (bands at 320 k-points) on 16 vCPUs (AMD EPYC), summing to 3.4 min.", "r²SCAN single point with band energies (36 atoms, 20 k-points, bands at 1 k-point): 16 s on 4 vCPUs (AMD EPYC).", "BoltzTraP2, band interpolation and Boltzmann transport (36 atoms, 18 bands, 361 irreducible k-points): 19 s on 4 vCPUs (AMD EPYC).", "Together these used 57 vCPU-minutes."]}}